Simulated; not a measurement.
{"formula": "Zn2TeF8", "space_group": "C2/m", "property": "elastic stiffness", "method": {"name": "r²SCAN, from the stresses under strains of about 1% with the atoms relaxed, at 0 K", "program": "dft", "known_error": "In our tests of r²SCAN on semiconductors and insulators without moments, the bulk modulus was typically 6% from the measured one (167 crystals), and the shear modulus 4%, mostly too high (57)."}, "notes": ["The constants are the independent ones, in Voigt's notation, with x along a and y in the plane of a and b.", "The first three moduli are a polycrystal's, as Hill's means of Reuss's and Voigt's bounds, and they give the sound speeds and the Debye temperature. The hydrostatic bulk modulus is a single crystal's, in the limit of zero pressure. The minimum conductivity is Cahill's estimate of what vibrations alone would carry in the same solid fully disordered, at high temperature, and isn't the crystal's.", "An elastically stable crystal can still have unstable vibrations.", "The values leave out spin–orbit coupling.", "The remaining notes are on the crystal's structure and ground state.", "The gap of a halide in r²SCAN is typically 25 to 35% too narrow, by our tests."], "caution": "Some of these results are doubtful; see the notes after them.", "structure": {"cell": {"a": 9.653, "b": 7.119, "c": 4.197, "beta": 91.54}, "sites": [["Zn", "4i", 0.3835, 0, 0.7388], ["Te", "2a", 0, 0, 0], ["F", "4i", 0.1802, 0, 0.739], ["F", "4i", 0.4073, 0, 0.2459], ["F", "8j", 0.1016, 0.215, 0.2476]], "relaxed_in": "r²SCAN", "starting_structure": "a calculated one from the Alexandria database"}, "values": {"bulk_modulus_GPa": 71.0, "shear_modulus_GPa": 22.8, "young_modulus_GPa": 61.8, "poisson_ratio": 0.35, "elastically_stable": true, "elastic_constants_GPa": {"C11": 119, "C12": 45.6, "C13": 55.4, "C22": 154, "C23": 46.0, "C33": 99.7, "C44": 23.8, "C55": 15.4, "C66": 16.9, "C15": -19.4, "C25": 0.5, "C35": -4.0, "C46": 3.9}, "density_g_per_cm3": 4.73, "hydrostatic_bulk_modulus_GPa": 67.9, "bulk_modulus_bounds_GPa": [67.9, 74.0], "shear_modulus_bounds_GPa": [19.4, 26.2], "universal_anisotropy_index": 1.9, "bulk_over_shear_modulus": 3.11, "young_moduli_along_x_y_z_GPa": [65.0, 125, 68.3], "linear_compressibilities_along_x_y_z_per_TPa": [6.13, 2.98, 5.61], "longitudinal_sound_speed_km_per_s": 4.63, "transverse_sound_speed_km_per_s": 2.2, "mean_sound_speed_km_per_s": 2.47, "debye_temperature_K": 312, "minimum_lattice_thermal_conductivity_W_per_m_K": 0.9}, "ground_state": {"method": "r²SCAN", "program": "dft", "energy_above_hull_meV_per_atom": 130, "magnetic_order": "none"}, "notes_on_the_results": {"notes": ["The crystal is so anisotropic that its polycrystal's shear modulus, and what follows from that, is only a rough guide."]}, "run_times": {"this_property": ["r²SCAN relaxation in a fixed cell for the elastic constants, 9 runs (11 atoms, 120 k-points): from 6 s (2 steps) to 25 s (5 steps) on 16 vCPUs, summing to 1.7 min."]}}